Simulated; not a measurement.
{"series": "on bare TiN(100): a precursor of Zr dissociates at its bond to NMe₂", "what_changes": "the rest of the precursor", "about": "These values are gathered from the members' own records, and the series may have further members that aren't given here. A pair of members is compared in the methods that have both. The methods disagree on it if two put it in opposite orders, each by more than any stated margin, and it's otherwise too close to tell if one is within that margin. Signs are counted likewise. A percentage is null where the mean size is within the margin. Agreement between methods doesn't show that they're right.", "quantities": [{"quantity": "the barrier from the lowest earlier minimum on the surface to the saddle, in eV", "methods_and_checks": ["Plane-wave PAW DFT on slabs in the DFT code, with no zero-point terms. A learned potential proposed the structures, r²SCAN+rVV10 converged them, and any other method is a single point on those. This sort of step missed our check against measurements. Against 10 barriers from the gas to the dissociation of H₂, CH₄ and NH₃ on elemental metals, derived from experiments, r²SCAN+rVV10 was off by 0.34 eV on average (55% of their mean size), and too low in 9. Of 24 differences over 0.3 eV between those cases, r²SCAN+rVV10 had the right sign in 24, and was off by 0.26 eV (35%) on average. Most of the references are for a rigid face, where ours relaxes. That of H₂ on Ru is on the way in from the gas, where ours is a later saddle. No precursor was checked. RPBE has no dispersion term, so can put a state that dispersion binds, as it does a large adsorbed molecule, far too high. The methods' agreement is therefore also counted without it."], "members": [{"member": "Zr(NMe₂)₄", "note": "Its own record lists a doubt. The program warned of one of its states in rev-vdW-DF2 and RPBE.", "r²SCAN+rVV10": 1.15, "rev-vdW-DF2": 1.1, "RPBE": 1.23}, {"member": "ZrCp(NMe₂)₃", "note": "Its own record lists a doubt. The program warned of one of its states in rev-vdW-DF2 and RPBE.", "r²SCAN+rVV10": 0.81, "rev-vdW-DF2": 0.81, "RPBE": 0.85}], "agreement": {"margin": 0.03, "all methods but RPBE": {"on_each_member's_sign": {"agree": 2, "disagree": 0}, "on_each_pair's_order": {"agree": 1, "disagree": 0}}, "all methods": {"on_each_member's_sign": {"agree": 2, "disagree": 0}, "on_each_pair's_order": {"agree": 1, "disagree": 0}}, "rev-vdW-DF2 against r²SCAN+rVV10": {"on_each_member's_sign": {"agree": 2, "disagree": 0}, "on_each_pair's_order": {"agree": 1, "disagree": 0}, "mean_difference": -0.025, "mean_absolute_difference_as_percent_of_the_mean_size": 2.6, "mean_absolute_difference_in_changes_between_members_as_percent_of_their_mean_size": 14.7}, "RPBE against r²SCAN+rVV10": {"on_each_member's_sign": {"agree": 2, "disagree": 0}, "on_each_pair's_order": {"agree": 1, "disagree": 0}, "mean_difference": 0.06, "mean_absolute_difference_as_percent_of_the_mean_size": 6.1, "mean_absolute_difference_in_changes_between_members_as_percent_of_their_mean_size": 11.8}}}, {"quantity": "the largest rise on the whole way from the reactants to the products, any desorption included, in eV", "methods_and_checks": ["Plane-wave PAW DFT on slabs in the DFT code, with no zero-point terms. A learned potential proposed the structures, r²SCAN+rVV10 converged them, and any other method is a single point on those. This sort of step missed our check against measurements. Against 10 barriers from the gas to the dissociation of H₂, CH₄ and NH₃ on elemental metals, derived from experiments, r²SCAN+rVV10 was off by 0.34 eV on average (55% of their mean size), and too low in 9. Of 24 differences over 0.3 eV between those cases, r²SCAN+rVV10 had the right sign in 24, and was off by 0.26 eV (35%) on average. Most of the references are for a rigid face, where ours relaxes. That of H₂ on Ru is on the way in from the gas, where ours is a later saddle. No precursor was checked. RPBE has no dispersion term, so can put a state that dispersion binds, as it does a large adsorbed molecule, far too high. The methods' agreement is therefore also counted without it."], "members": [{"member": "Zr(NMe₂)₄", "note": "Its own record lists a doubt. The program warned of one of its states in rev-vdW-DF2 and RPBE.", "r²SCAN+rVV10": 1.15, "rev-vdW-DF2": 1.1, "RPBE": 1.79}, {"member": "ZrCp(NMe₂)₃", "note": "Its own record lists a doubt. The program warned of one of its states in rev-vdW-DF2 and RPBE.", "r²SCAN+rVV10": 0.81, "rev-vdW-DF2": 0.81, "RPBE": 2.29}], "agreement": {"margin": 0.03, "all methods but RPBE": {"on_each_member's_sign": {"agree": 2, "disagree": 0}, "on_each_pair's_order": {"agree": 1, "disagree": 0}}, "all methods": {"on_each_member's_sign": {"agree": 2, "disagree": 0}, "on_each_pair's_order": {"agree": 0, "disagree": 1}}, "rev-vdW-DF2 against r²SCAN+rVV10": {"on_each_member's_sign": {"agree": 2, "disagree": 0}, "on_each_pair's_order": {"agree": 1, "disagree": 0}, "mean_difference": -0.025, "mean_absolute_difference_as_percent_of_the_mean_size": 2.6, "mean_absolute_difference_in_changes_between_members_as_percent_of_their_mean_size": 14.7}, "RPBE against r²SCAN+rVV10": {"on_each_member's_sign": {"agree": 2, "disagree": 0}, "on_each_pair's_order": {"agree": 0, "disagree": 1}, "mean_difference": 1.06, "mean_absolute_difference_as_percent_of_the_mean_size": 108.2, "mean_absolute_difference_in_changes_between_members_as_percent_of_their_mean_size": 247.1}}}, {"quantity": "the saddle's energy from the gas, in eV", "methods_and_checks": ["Plane-wave PAW DFT on slabs in the DFT code, with no zero-point terms. A learned potential proposed the structures, r²SCAN+rVV10 converged them, and any other method is a single point on those. This sort of step missed our check against measurements. Against 10 barriers from the gas to the dissociation of H₂, CH₄ and NH₃ on elemental metals, derived from experiments, r²SCAN+rVV10 was off by 0.34 eV on average (55% of their mean size), and too low in 9. Of 24 differences over 0.3 eV between those cases, r²SCAN+rVV10 had the right sign in 24, and was off by 0.26 eV (35%) on average. Most of the references are for a rigid face, where ours relaxes. That of H₂ on Ru is on the way in from the gas, where ours is a later saddle. No precursor was checked. RPBE has no dispersion term, so can put a state that dispersion binds, as it does a large adsorbed molecule, far too high. The methods' agreement is therefore also counted without it."], "members": [{"member": "Zr(NMe₂)₄", "note": "Its own record lists a doubt. The program warned of one of its states in rev-vdW-DF2 and RPBE.", "r²SCAN+rVV10": -2.04, "rev-vdW-DF2": -1.57, "RPBE": 1.79}, {"member": "ZrCp(NMe₂)₃", "note": "Its own record lists a doubt. The program warned of one of its states in rev-vdW-DF2 and RPBE.", "r²SCAN+rVV10": -1.64, "rev-vdW-DF2": -1.13, "RPBE": 2.29}], "agreement": {"margin": 0.03, "all methods but RPBE": {"on_each_member's_sign": {"agree": 2, "disagree": 0}, "on_each_pair's_order": {"agree": 1, "disagree": 0}}, "all methods": {"on_each_member's_sign": {"agree": 0, "disagree": 2}, "on_each_pair's_order": {"agree": 1, "disagree": 0}}, "rev-vdW-DF2 against r²SCAN+rVV10": {"on_each_member's_sign": {"agree": 2, "disagree": 0}, "on_each_pair's_order": {"agree": 1, "disagree": 0}, "mean_difference": 0.49, "mean_absolute_difference_as_percent_of_the_mean_size": 26.6, "mean_absolute_difference_in_changes_between_members_as_percent_of_their_mean_size": 10.0}, "RPBE against r²SCAN+rVV10": {"on_each_member's_sign": {"agree": 0, "disagree": 2}, "on_each_pair's_order": {"agree": 1, "disagree": 0}, "mean_difference": 3.88, "mean_absolute_difference_as_percent_of_the_mean_size": 210.9, "mean_absolute_difference_in_changes_between_members_as_percent_of_their_mean_size": 25.0}}}, {"quantity": "the adsorption energy, in eV", "methods_and_checks": ["Plane-wave PAW DFT on slabs in the DFT code, with no zero-point terms. A learned potential proposed the structures, r²SCAN+rVV10 converged them, and any other method is a single point on those. This sort of step missed our check against measurements. Against 10 barriers from the gas to the dissociation of H₂, CH₄ and NH₃ on elemental metals, derived from experiments, r²SCAN+rVV10 was off by 0.34 eV on average (55% of their mean size), and too low in 9. Of 24 differences over 0.3 eV between those cases, r²SCAN+rVV10 had the right sign in 24, and was off by 0.26 eV (35%) on average. Most of the references are for a rigid face, where ours relaxes. That of H₂ on Ru is on the way in from the gas, where ours is a later saddle. No precursor was checked. RPBE has no dispersion term, so can put a state that dispersion binds, as it does a large adsorbed molecule, far too high. The methods' agreement is therefore also counted without it."], "members": [{"member": "Zr(NMe₂)₄", "note": "Its own record lists a doubt. The program warned of one of its states in rev-vdW-DF2 and RPBE.", "r²SCAN+rVV10": -3.19, "rev-vdW-DF2": -2.67, "RPBE": 0.56}, {"member": "ZrCp(NMe₂)₃", "note": "Its own record lists a doubt. The program warned of one of its states in rev-vdW-DF2 and RPBE.", "r²SCAN+rVV10": -2.45, "rev-vdW-DF2": -1.95, "RPBE": 1.44}], "agreement": {"margin": 0.03, "all methods but RPBE": {"on_each_member's_sign": {"agree": 2, "disagree": 0}, "on_each_pair's_order": {"agree": 1, "disagree": 0}}, "all methods": {"on_each_member's_sign": {"agree": 0, "disagree": 2}, "on_each_pair's_order": {"agree": 1, "disagree": 0}}, "rev-vdW-DF2 against r²SCAN+rVV10": {"on_each_member's_sign": {"agree": 2, "disagree": 0}, "on_each_pair's_order": {"agree": 1, "disagree": 0}, "mean_difference": 0.51, "mean_absolute_difference_as_percent_of_the_mean_size": 18.1, "mean_absolute_difference_in_changes_between_members_as_percent_of_their_mean_size": 2.7}, "RPBE against r²SCAN+rVV10": {"on_each_member's_sign": {"agree": 0, "disagree": 2}, "on_each_pair's_order": {"agree": 1, "disagree": 0}, "mean_difference": 3.82, "mean_absolute_difference_as_percent_of_the_mean_size": 135.5, "mean_absolute_difference_in_changes_between_members_as_percent_of_their_mean_size": 18.9}}}, {"quantity": "the reaction energy, in eV", "methods_and_checks": ["Plane-wave PAW DFT on slabs in the DFT code, with no zero-point terms. A learned potential proposed the structures, r²SCAN+rVV10 converged them, and any other method is a single point on those. This sort of step missed our check against measurements. Against 10 barriers from the gas to the dissociation of H₂, CH₄ and NH₃ on elemental metals, derived from experiments, r²SCAN+rVV10 was off by 0.34 eV on average (55% of their mean size), and too low in 9. Of 24 differences over 0.3 eV between those cases, r²SCAN+rVV10 had the right sign in 24, and was off by 0.26 eV (35%) on average. Most of the references are for a rigid face, where ours relaxes. That of H₂ on Ru is on the way in from the gas, where ours is a later saddle. No precursor was checked. RPBE has no dispersion term, so can put a state that dispersion binds, as it does a large adsorbed molecule, far too high. The methods' agreement is therefore also counted without it."], "members": [{"member": "Zr(NMe₂)₄", "note": "Its own record lists a doubt. The program warned of one of its states in rev-vdW-DF2 and RPBE.", "r²SCAN+rVV10": -2.71, "rev-vdW-DF2": -2.24, "RPBE": 0.87}, {"member": "ZrCp(NMe₂)₃", "note": "Its own record lists a doubt. The program warned of one of its states in rev-vdW-DF2 and RPBE.", "r²SCAN+rVV10": -2.97, "rev-vdW-DF2": -2.47, "RPBE": 0.85}], "agreement": {"margin": 0.03, "all methods but RPBE": {"on_each_member's_sign": {"agree": 2, "disagree": 0}, "on_each_pair's_order": {"agree": 1, "disagree": 0}}, "all methods": {"on_each_member's_sign": {"agree": 0, "disagree": 2}, "on_each_pair's_order": {"agree": 0, "disagree": 0, "too_close_to_tell": 1}}, "rev-vdW-DF2 against r²SCAN+rVV10": {"on_each_member's_sign": {"agree": 2, "disagree": 0}, "on_each_pair's_order": {"agree": 1, "disagree": 0}, "mean_difference": 0.485, "mean_absolute_difference_as_percent_of_the_mean_size": 17.1, "mean_absolute_difference_in_changes_between_members_as_percent_of_their_mean_size": 11.5}, "RPBE against r²SCAN+rVV10": {"on_each_member's_sign": {"agree": 0, "disagree": 2}, "on_each_pair's_order": {"agree": 0, "disagree": 0, "too_close_to_tell": 1}, "mean_difference": 3.7, "mean_absolute_difference_as_percent_of_the_mean_size": 130.3, "mean_absolute_difference_in_changes_between_members_as_percent_of_their_mean_size": 92.3}}}]}